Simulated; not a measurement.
{"formula": "Li2PtF6", "space_group": "P4_2/mnm", "property": "lattice thermal conductivity", "of": {"temperature_K": 600}, "method": {"name": "the phonons' Boltzmann equation with three-phonon, four-phonon and isotope scattering, and wave-like tunnelling between branches, on forces from r²SCAN", "program": "The DFT code, phono3py 4.13 and FourPhonon 1.3, with our own scripts for the force constants", "known_error": "In our tests near 300 K, some in PBEsol, crystals that were too anharmonic for this method or had imaginary modes came out at 0.3 to 4 times the measured value."}, "notes": ["An element's sites are numbered in the order in which the structure lists them.", "Wavevectors q are in the reciprocal axes of the conventional cell.", "The values leave out spin–orbit coupling.", "The remaining notes are on the crystal's structure and ground state.", "In our tests on compounds of Rh, Ir, Pd, Pt or Au with oxygen or a halogen, the gap in r²SCAN was typically 30 to 50% narrower than HSE06's, which may itself be too wide.", "With spin–orbit coupling a gap in r²SCAN is usually too narrow, so it needn't be nearer the real one than the gap without."], "caution": "Some of these results are doubtful; see the notes after them.", "values": {"conductivity_W_per_m_K": null}, "structure": {"cell": {"a": 4.625, "c": 9.115}, "sites": [["Li", "4e", 0, 0, 0.3366], ["Pt", "2a", 0, 0, 0], ["F", "4f", 0.2973, 0.2973, 0], ["F", "8j", 0.3063, 0.3063, 0.3379]], "relaxed_in": "r²SCAN", "starting_structure": "a measured one from the Crystallography Open Database"}, "ground_state": {"method": "r²SCAN", "program": "dft", "energy_above_hull_meV_per_atom": 0, "magnetic_order": "none"}, "notes_on_the_results": {"notes": ["The conductivity isn't settled, since at 600 K the calculated widths of its phonons are on average 12.6% of their frequencies, and we trust this perturbation theory only up to 8%. Without four-phonon scattering, whose calculated rates are unsure once they are so high, the mean width would be 7.2%. The fitted force constants give no imaginary phonon.", "The solution itself came to 1.62 W/(m K), as a mean over directions. That and the figures below may be far off, and count as no values. In our tests, crystals that were too anharmonic mostly came out at 0.4 to 0.9 times their measured conductivities, but CuI at 4 times. The force constants were fitted to the forces in 66 randomly displaced supercells, with Born charges found by perturbation theory with r²SCAN.", "By direction, the solution came to 1.66 W/(m K) in the plane of a and b, and 1.55 along c.", "The heat capacity is 3.60 MJ/(m³ K). In displacements as large as classical thermal motion's, the cubic forces are 25% of the harmonic ones. The strongest bonds set that figure, which says little of a loosely held atom. Over all the modes, most of which carry little heat, the phonons' widths are on average 12.6% of their frequencies, and would be 7.2% without four-phonon scattering. Four-phonon collisions make 21% of the scattering of those that carry the heat.", "Half of the heat is carried by phonons below 56 cm⁻¹, and nine tenths below 205, in a spectrum that reaches 638 and whose widest gap runs from 495 to 546. Half is carried by free paths of over 6.1 nm, in modes that hold 1.2% of the heat capacity. Half is carried by phonons that are faster than 2.2 km/s, and half by those that live longer than 2.5 ps. These medians follow whichever modes still carry the heat, so more scattering can raise them.", "By frequency, in steps of 50 cm⁻¹ from zero, the shares of the heat are 45, 34, 7, 3, 5 and 2%, with 4% above 300. By branch, counted from the lowest at each wavevector, the first 6 carry 32, 16, 17, 3, 6 and 3%, and the other 48 together 22%.", "These are the 8 modes with the largest shares of the heat on this mesh of 405 wavevectors, each with its number of equivalent wavevectors, its frequency, speed and lifetime, and their joint share: branch 3 at q = (1/9, 0, 0), ×4, 30 cm⁻¹, 3.6 km/s, 8.9 ps, 4.0%; branch 1 at q = (1/9, 0, 0), ×4, 19 cm⁻¹, 2.4 km/s, 20 ps, 3.9%; branch 3 at q = (1/9, 0, 1/5), ×8, 44 cm⁻¹, 3.9 km/s, 4.1 ps, 3.4%; branch 1 at q = (1/9, 1/9, 1/5), ×8, 26 cm⁻¹, 2.2 km/s, 12 ps, 2.9%; branch 1 at q = (1/9, 0, 1/5), ×8, 25 cm⁻¹, 2.3 km/s, 9.7 ps, 2.9%; branch 1 at q = (1/9, 1/9, 0), ×4, 19 cm⁻¹, 1.9 km/s, 27 ps, 2.6%; branch 2 at q = (0, 0, 1/5), ×2, 18 cm⁻¹, 2.4 km/s, 24 ps, 2.1%; branch 1 at q = (0, 0, 1/5), ×2, 18 cm⁻¹, 2.4 km/s, 24 ps, 2.1%. The modes nearest Γ also stand for the longer waves that the mesh misses, so their shares, and those of the lowest frequencies, depend on the mesh. The four-phonon rates are sampled at random, so the lifetime and share of a mode that is scattered mostly that way can be far off.", "It would be 24% higher without four-phonon scattering, the same with one isotope of each element, and the same by relaxation times, which treat every collision as resisting the flow. Tunnelling between modes gives 27% of it, or 0.44 W/(m K), which is left out of the shares of the heat above. Our own correction for the longest sound waves, which phono3py's mesh samples poorly, gives 9% of the conductivity. In grains of 100 nm, whose walls scatter every phonon, it is 1.48 W/(m K), or 91% as much. That includes 0.44 W/(m K) of tunnelling, which was calculated again with the walls' scattering added to the modes' widths. Of the heat in those grains, tunnelling aside, half is carried below 61 cm⁻¹ and nine tenths below 218, and the lowest three branches carry 61%. With tunnelling, the conductivity within such a grain is 1.53 W/(m K) along a, 1.53 along b and 1.39 along c. Tunnelling isn't calculated again for the mean values without four-phonon scattering and with one isotope of each element, but is held at 0.44 W/(m K).", "By the fitted force constants, the lowest optical mode at Γ is 46 cm⁻¹, moving the atoms mostly perpendicular to c, with 100% of its kinetic energy on F (60% on F2 and 40% on F1); and the lowest mode of the waves that double the cell, at Z, is 42 cm⁻¹, moving the atoms mostly perpendicular to c, with 61% of its kinetic energy on Pt and 35% on F (23% on F2 and 12% on F1). A mode can be low because its atoms are heavy, so these shares needn't show which atom is held most loosely.", "At 600 K its phonons are strongly damped. Heat then also shifts their frequencies, which is left out, and can change the value by a third or more.", "A separate calculation of its harmonic spectrum, by frozen waves, found no imaginary mode at its own wavevectors."]}, "run_times": {"this_property": ["Drawing of randomly displaced supercells: 2 s on 4 vCPUs (AMD EPYC).", "r²SCAN single point, 20 runs: from 14 s (54 atoms, 6 k-points) to 22 s (54 atoms, 2×2×2 k-mesh) on 4 vCPUs (AMD EPYC), summing to 6.0 min.", "r²SCAN single point, 50 runs: from 7 s (90 atoms, 3 k-points) to 15 s (90 atoms, 2×2×2 k-mesh) on 16 vCPUs (AMD EPYC), summing to 8.7 min.", "r²SCAN DFPT permittivity and Born charges with their ground state (18 atoms, 75 k-points, further k-points of its own for the field's response): 17 s on 16 vCPUs (AMD EPYC).", "phono3py and FourPhonon, phonon Boltzmann transport with three-phonon scattering and randomly sampled four-phonon processes, after a fit of force constants to given forces (18 atoms, 405 three-phonon q-points): 2.8 min on 16 vCPUs (AMD EPYC).", "Together these used 3.5 vCPU-hours."]}}